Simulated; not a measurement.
{"formula": "NaAm5Se8", "space_group": "I-4", "property": "plasma frequency and Fermi velocity", "method": {"name": "r²SCAN+rVV10", "program": "The DFT code and BoltzTraP2 26.3.1", "known_error": "In our tests on 28 metals, its plasma frequencies missed the measured ones by 13% in the median and were mostly too high, most of all in the magnets Fe and FeSn, at 1.7 and 2.6 times the measured."}, "notes": ["BoltzTraP2 interpolated the bands from 657 irreducible k-points. The sums over the Fermi surface are at 300 K, without spin–orbit coupling. The plasma frequency is Drude's, unscreened. All electrons are taken to have one mean free path λ, which isn't calculated. Correlations that make electrons heavier are left out.", "In reality an actinide's 5f bands are much changed by spin–orbit coupling and by correlation, which are left out, so these figures are only a rough guide wherever those bands reach the Fermi level.", "These are the figures of the magnetic order that is given, and can change much with that order.", "The remaining notes are on the crystal's structure and ground state.", "Nearly all the compounds of Am from which the hull is built are copies of like elements' compounds, so a missing competing phase is likelier than usual.", "A partly filled 5f shell has several states in r²SCAN, and a calculation can end in one that is up to 0.1 eV per atom above the lowest, with another gap and another ranking of the magnetic orders. In our tests against measurement, r²SCAN bound trivalent americium too weakly, by about 0.8 eV for each Am atom, and tetravalent by 0.4. So it can make americium divalent where it really isn't.", "The ground state's moments on americium are the spins alone, without the orbital moments that spin–orbit coupling brings. In trivalent americium, the usual kind, the orbital moment cancels the spin, so americium may really have no moment.", "r²SCAN puts the filled 5f levels of americium too high and the empty ones too low, which can close a gap, and then makes its magnetic order unreliable.", "r²SCAN+rVV10 can give a metal moments that are too large, or that the real one lacks, and can choose the wrong order."], "structure": {"cell": {"a": 8.774, "c": 8.818}, "sites": [["Na", "2a", 0, 0, 0], ["Am", "2c", 0, 0.5, 0.25], ["Am", "8g", 0.1269, 0.2519, 0.6283], ["Se", "8g", 0.0752, 0.1796, 0.3092], ["Se", "8g", 0.0738, 0.3263, 0.9492]], "relaxed_in": "r²SCAN+rVV10", "starting_structure": "a guess, made by putting other elements into another crystal's structure, with its cell estimated from like compounds, by learned potentials and a fit to DFT's volumes"}, "values": {"plasma_frequency_eV": 0.88, "rms_fermi_velocity_1e5_m_per_s": 0.86, "resistivity_times_mean_free_path_1e-16_ohm_m2": 60.8, "lowest_plasma_frequency_eV": 0.79, "highest_plasma_frequency_eV": 0.93, "resistivity_times_mean_free_path_along_best_axis_1e-16_ohm_m2": 56.6, "resistivity_times_mean_free_path_along_worst_axis_1e-16_ohm_m2": 71.2, "spin_polarisation_of_current_percent": 100}, "ground_state": {"method": "r²SCAN+rVV10", "program": "dft", "energy_above_hull_meV_per_atom": 25, "magnetic_order": "ferromagnetic"}, "notes_on_the_results": {"notes": ["The plasma frequency is 0.93 eV in the ab plane and 0.79 along c, with a root mean square of 0.88.", "The resistivity times λ is 56.6 × 10⁻¹⁶ Ω m² in the ab plane and 71.2 along c, with a harmonic mean of 60.8.", "The mean plasma frequency is 0.88 eV for the majority spin and 0.00 eV for the minority spin, which add in squares. In these sums the two spins have 0.97 and 0.00 states per eV and atom. With one relaxation time, the current's spin polarisation is 100%, in favour of the majority spin."]}, "run_times": {"this_property": ["r²SCAN+rVV10 single point with band energies, 8 runs (14 atoms, 256 k-points, spin-polarised): from 4.1 min (bands at 36 k-points) to 11 min (bands at 320 k-points) on 16 vCPUs (Intel Xeon), summing to 61 min.", "BoltzTraP2, band interpolation and Boltzmann transport, 4 runs (14 atoms, 14 bands): from 6 s (36 irreducible k-points) to 12 s (657 irreducible k-points) on 4 vCPUs (AMD EPYC), summing to 33 s.", "Together these used 16 vCPU-hours."]}}